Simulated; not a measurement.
{"formula": "Pd3Sn", "space_group": "Pmmn", "property": "relaxed structure and formation energy", "method": {"name": "r²SCAN", "program": "dft", "known_error": "On alloys and other crystals with few anions or none in our tests, it missed measured formation enthalpies by 0.05 eV per atom and volumes by 1.5% on average. Its competing phases and elements may have used any of our builds. Put on one zero, their energies agreed within 0.13 meV per atom in nine of ten, but about one magnetic run in fifty ended in another state."}, "notes": ["A learned potential took the relaxation's first steps, and DFT finished it. No distortion of lower symmetry was looked for, except any that an order of spins or orbitals brings, so the crystal may be unstable against one.", "The values with spin–orbit coupling rest on a further run, with no atom moved. All the others leave it out.", "The hull is built from a list of measured and predicted phases of these elements, in the same method. Most of those were relaxed by a learned potential and then loosely by DFT, which in a few left the potential's cell as it was.", "In our tests the cohesive energies of 22 transition metals missed by 0.4 eV per atom on average, and a compound carries its elements' errors in proportion.", "The states at the Fermi level are averaged over about 0.1 eV.", "A label such as Pd1 counts that element's sites, in the structure's order.", "The formation energy is relative to fcc Pd (ferromagnetic in r²SCAN, unlike the real metal; the moments lower that metal by about 10 meV per Pd atom) and grey Sn.", "r²SCAN puts grey tin, the reference for Sn, about 0.1 eV per atom too far below white tin, the metal (against the real difference in Mehl et al., arXiv:2010.07168). So a metal's formation energy can be about 0.1 eV too high for each Sn atom, as our fit to measured intermetallics also finds, with a wide scatter. That changes its energy above the hull only where elemental Sn is a competing phase."], "values": {"formation_energy_eV_per_atom": -0.482, "energy_above_hull_meV_per_atom": 18, "cohesive_energy_eV_per_atom": 4.37, "band_gap_eV": 0.0, "states_at_fermi_level_per_eV_per_atom": 0.36, "unenhanced_sommerfeld_coefficient_mJ_per_K2_per_mol_of_atoms": 0.86, "density_g_per_cm3": 11.37, "volume_Å3_per_atom": 16.0, "magnetic_order": "none", "formation_energy_with_spin_orbit_eV_per_atom": -0.476, "band_gap_with_spin_orbit_eV": 0.0, "states_at_fermi_level_with_spin_orbit_per_eV_per_atom": 0.37, "dimensions_of_bonding": 3, "is_polar": false, "nearest_neighbours_Å": {"Pd–Sn": 2.79, "Pd–Pd": 2.8}, "neighbours": {"Pd1": "8 Pd at 2.80 Å and 4 Sn (2 at 2.88 and 2 at 2.92 Å) [anticuboctahedron]", "Pd2": "4 Sn (1 at 2.79, 2 at 2.80 and 1 at 2.81 Å) and 8 Pd at 2.80 to 2.91 Å [anticuboctahedron]", "Sn": "12 Pd at 2.79 to 2.92 Å [anticuboctahedron]"}, "lowest_mixture_of_other_formulas": [{"formula": "Pd25Sn9", "space_group": "P-3", "share_of_atoms": 0.85, "formation_energy_eV_per_atom": -0.478, "structure_is_by_analogy": true}, {"formula": "Pd5Sn", "space_group": "Cmme", "share_of_atoms": 0.15, "formation_energy_eV_per_atom": -0.353, "structure_is_by_analogy": true}], "energy_above_that_mixture_meV_per_atom": -23}, "measured": ["Measured on SnPd3 (Pm-3m): volume 15.61 Å³/atom (diffraction).", "Measured on SnPd3 (Pm-3m): volume 15.71 Å³/atom (diffraction)."], "structure": {"origin_choice": 2, "cell": {"a": 4.627, "b": 5.756, "c": 4.806}, "sites": [["Pd", "2a", 0.25, 0.25, 0.1833], ["Pd", "4e", 0.25, 0.5006, 0.6833], ["Sn", "2b", 0.25, 0.75, 0.1865]], "relaxed_in": "r²SCAN", "before_relaxation": {"source": "a guess, made by putting other elements into another crystal's structure, and relaxing or resizing it with learned potentials", "space_group": "Pmmn", "origin_choice": 2, "cell": {"a": 4.649, "b": 5.772, "c": 4.808}, "sites": [["Pd", "2a", 0.25, 0.25, 0.1904], ["Pd", "4e", 0.25, 0.5002, 0.6903], ["Sn", "2b", 0.25, 0.75, 0.1932]]}}, "notes_on_the_results": {"notes": ["The crystal lies 18 meV per atom above another structure of this formula, a measured one (COD 9004160) in space group Pm-3m. That structure has a formation energy of −0.500 eV per atom and 16.0 Å³ per atom, and is listed with 4 atoms in its primitive cell. On its own mesh of k-points, that structure's gap is zero in r²SCAN.", "The relaxed crystal is itself among the listed phases, one built by analogy with a form of Ni₃Sn.", "No lower state came from starting with parallel spins."]}, "run_times": {"relaxation_and_ground_state": ["The learned potential PET-MAD, first guess at the structure, which DFT may not use (8 atoms): 9 s on 4 vCPUs (AMD EPYC).", "r²SCAN single point, 5 runs (8 atoms): from 11 s (240 k-points, spin-polarised, light settings) to 35 s (672 k-points) on 4 vCPUs (Intel Xeon), summing to 99 s.", "r²SCAN relaxation (8 atoms, 300 k-points, 5 steps): 8 s on 16 vCPUs (Intel Xeon).", "r²SCAN single point with band energies (8 atoms, 360 k-points, bands at 300 k-points): 16 s on 16 vCPUs (Intel Xeon).", "r²SCAN single point with density of states (8 atoms, 180 k-points, 1,440-point k-mesh for the density of states): 14 s on 16 vCPUs (Intel Xeon).", "r²SCAN+SOC single point with density of states (8 atoms, 180 k-points, 1,440-point k-mesh for the density of states): 32 s on 16 vCPUs (Intel Xeon).", "Together these used 26 vCPU-minutes."]}}